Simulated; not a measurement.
{"formula": "K4Zr5O12", "space_group": "P-3m1", "property": "refractive index and optical absorption", "method": {"name": "r²SCAN by independent particles, moved to HSE06's gap, without excitons, local fields, phonons or spin–orbit coupling", "program": "dft", "known_error": "In our tests on 54 crystals with direct gaps over 1.2 eV, it missed the refractive index measured below the gap by 3% on average, while Abbe numbers were about a quarter too high, and absorption near the edge was often only half the measured."}, "notes": ["The remaining notes are on the crystal's structure and ground state.", "The gap in r²SCAN is typically 20 to 30% too narrow, by our tests."], "structure": {"cell": {"a": 5.829, "c": 10.462}, "sites": [["K", "2c", 0, 0, 0.3213], ["K", "2d", "1/3", "2/3", 0.1127], ["Zr", "1a", 0, 0, 0], ["Zr", "2d", "1/3", "2/3", 0.4759], ["Zr", "2d", "1/3", "2/3", 0.7836], ["O", "6i", 0.165, 0.835, 0.8785], ["O", "6i", 0.4905, 0.5095, 0.6226]], "relaxed_in": "r²SCAN", "starting_structure": "a measured one from the Crystallography Open Database"}, "values": {"refractive_index_at_long_wavelengths": 1.92, "electronic_permittivity": 3.67, "refractive_index_at_589_nm": 1.95, "birefringence_at_long_wavelengths": 0.004, "birefringence_at_589_nm": 0.005, "abbe_number": 36, "onset_of_direct_absorption_at_1_per_μm_eV": 5.48, "onset_above_band_gap_eV": 0.84, "onset_of_direct_absorption_at_10_per_μm_eV": 5.73, "direct_absorption_at_589_nm_per_μm": 0, "efficiency_of_an_ideal_solar_cell_0.5_μm_thick_by_direct_absorption_percent": 0.0}, "ground_state": {"method": "r²SCAN", "program": "dft", "energy_above_hull_meV_per_atom": 0, "magnetic_order": "none"}, "notes_on_the_results": {"notes": ["Every transition is moved up by 0.94 eV, which makes the least direct gap 4.64 eV, as in HSE06. That is also its band gap.", "The transition across r²SCAN's least direct gap, at Γ, is forbidden or nearly so: its Kane energy 2|p|²/m is under 0.01 eV. The first transition at that point whose mean Kane energy is 1 eV or more lies 1.01 eV higher.", "Direct absorption that is under 1 per μm, but can still matter in a thick piece, begins at the least direct gap of 4.64 eV.", "The polarisations' onsets lie close together: their spread, from where one reaches 1 per μm to where all do, is 0.03 eV.", "Up to 12 eV, the mean ε₂, smoothed, has peaks of 2.8 at 6.2 eV, 5.9 at 7.4 eV and 4.8 at 10.5 eV.", "The onsets share the error of HSE06's gap. In our tests on crystals other than halides to which it gave 4 to 6 eV, HSE06 missed 14 measured band gaps by 0.4 eV on average, nearly always too narrow, and 28 edges of absorption by as much, either way."]}, "run_times": {"this_property": ["HSE06 single point with band energies (21 atoms, 36 k-points, bands at 2 k-points): 34 s on 16 vCPUs (AMD EPYC).", "r²SCAN single point with independent-particle optics, 2 runs (21 atoms, 75 k-points): 20 s (1 k-point for the optics, 63 empty bands) and 16 min (90 empty bands) on 4 vCPUs (AMD EPYC).", "Together these used 74 vCPU-minutes."]}}